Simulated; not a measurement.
{"formula": "BaYON", "space_group": "Pca2_1", "property": "band gap under pressure", "method": {"name": "r²SCAN, from cells of slightly less and more volume with the shape and atoms relaxed, at 0 K", "program": "dft", "known_error": "In our tests of r²SCAN on nine mostly stiff crystals without moments, the gap's dE/d ln V was on average 1.0 eV from the measured one and its dE/dP 7 meV per GPa, though a soft crystal's error per GPa can be many times that."}, "notes": ["The remaining notes are on the crystal's structure and ground state.", "The gap in r²SCAN is typically 20 to 30% too narrow, by our tests."], "caution": "Some of these results are doubtful; see the notes after them.", "structure": {"cell": {"a": 7.164, "b": 8.492, "c": 5.519}, "sites": [["Ba", "4a", 0.0803, 0.1399, 0], ["Y", "4a", 0.0901, 0.6084, 0.0159], ["O", "4a", 0.0495, 0.1566, 0.4837], ["N", "4a", 0.0997, 0.5979, 0.4283]], "relaxed_in": "r²SCAN", "starting_structure": "a calculated one from the Open Quantum Materials Database"}, "values": {"gap_slope_with_pressure_meV_per_GPa": null, "gap_slope_with_log_volume_eV": null, "least_direct_gap_slope_with_log_volume_eV": null, "hydrostatic_bulk_modulus_GPa": 64.2}, "ground_state": {"method": "r²SCAN", "program": "dft", "energy_above_hull_meV_per_atom": 137, "band_gap_eV": 2.2, "magnetic_order": "none"}, "notes_on_the_results": {"notes": ["With 2% less and more volume (steps of 0.02 in ln V), and the shape and atoms relaxed, the pressure changes by +1.35 and −1.22 GPa, which is a bulk modulus of 64.2 GPa. Each 1% of volume changes a by −0.12%, b by 0.06% and c by 1.06%.", "The r²SCAN gap changes by +9 meV when squeezed and by −22 meV when stretched. Those make no single slope. The squeezed side alone gives a dE/d ln V of −0.43 eV and the stretched side −1.08, and neither counts as a result.", "The least direct gap changes by −10 meV when squeezed and by −20 meV when stretched. Those make no single slope. The squeezed side alone gives a dE/d ln V of 0.49 eV and the stretched side −1.00, and neither counts as a result."]}, "run_times": {"this_property": ["r²SCAN relaxation in a fixed cell, 6 runs (16 atoms, 120 k-points): from 9 s (3 steps) to 45 s (6 steps) on 16 vCPUs, summing to 2.4 min.", "r²SCAN single point with band energies, 3 runs (16 atoms): from 7 s (24 k-points, bands at 49 k-points) to 17 s (36 k-points, bands at 47 k-points) on 16 vCPUs, summing to 37 s.", "Together these used 49 vCPU-minutes."]}}